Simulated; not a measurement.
{"formula": "Fr2Cd2O3", "space_group": "C2/m", "property": "refractive index and optical absorption", "method": {"name": "r²SCAN by independent particles, moved to HSE06's gap, without excitons, local fields, phonons or spin–orbit coupling", "program": "dft", "known_error": "In our tests on 54 crystals with direct gaps over 1.2 eV, it missed the refractive index measured below the gap by 3% on average, while Abbe numbers were about a quarter too high, and absorption near the edge was often only half the measured."}, "notes": ["The onsets share the error of HSE06's gap. In our tests on 31 oxides and halides of Zn, Cd, Ga, In, Ge, Sn or Sb, HSE06's gap was nearly always narrower than the measured one, by 0.55 eV on average.", "The remaining notes are on the crystal's structure and ground state.", "Nearly all the compounds of Fr from which the hull is built are copies of like elements' compounds, so a missing competing phase is likelier than usual.", "The gap of an oxide of Zn, Cd, In or tetravalent Sn in r²SCAN is often half the real one."], "caution": "Some of these results are doubtful; see the notes after them.", "structure": {"cell": {"a": 12.485, "b": 3.85, "c": 8.036, "beta": 125.01}, "sites": [["Fr", "4i", 0.437, 0, 0.6682], ["Cd", "4i", 0.1978, 0, 0.088], ["O", "2a", 0, 0, 0], ["O", "4i", 0.1955, 0, 0.7961]], "relaxed_in": "r²SCAN", "starting_structure": "a guess, made by putting other elements into another crystal's structure, with its cell estimated from like compounds, by learned potentials and a fit to DFT's volumes"}, "values": {"refractive_index_at_long_wavelengths": 2.04, "electronic_permittivity": 4.14, "refractive_index_at_589_nm": 2.29, "refractive_index_at_589_nm_by_polarisation": {"at 21° from c": 2.13, "along b": 2.36, "at 14° from a": 2.37}, "birefringence_at_long_wavelengths": 0.088, "birefringence_at_589_nm": 0.231, "abbe_number": null, "onset_of_direct_absorption_at_1_per_μm_eV": 2.04, "onset_above_band_gap_eV": 0.05, "onset_of_direct_absorption_at_10_per_μm_eV": 3.13, "direct_absorption_at_589_nm_per_μm": 2.1, "efficiency_of_an_ideal_solar_cell_0.5_μm_thick_by_direct_absorption_percent": 21.4}, "ground_state": {"method": "r²SCAN", "program": "dft", "energy_above_hull_meV_per_atom": 2, "magnetic_order": "none"}, "notes_on_the_results": {"notes": ["Every transition is moved up by 0.79 eV, which makes the least direct gap 1.99 eV, as in HSE06. That is also its band gap.", "The transition across r²SCAN's least direct gap, at Γ, is allowed: its Kane energy 2|p|²/m is 1.22 eV, as a mean over polarisations. Another strong transition lies only 0.08 eV higher, and isn't counted.", "Some polarisation reaches 1 per μm at 2.00 eV, and at 2.26 eV all of them do, a spread of 0.26 eV. The first polarisation lies along b and the last at 22° from c, 90° apart.", "Up to 9 eV, the mean ε₂, smoothed by 0.1 eV, has a peak of 2.8 at 6.5 eV.", "Light of 589 nm lies above the direct gap, so the index there is the real part of a complex one, which we haven't tested and which can change fast with the wavelength. The mean index rises by 0.0138 from 656 to 486 nm, for an Abbe number of 93.1, which doesn't count, since the crystal absorbs at or near those wavelengths.", "Sunlight (AM1.5G) offers 14.8 mA/cm² above the band gap of 1.99 eV, of which a film 500 nm thick on a mirror, with no reflection at its front, absorbs 13.7. With only the radiative loss of a perfect absorber with that gap, a film's efficiency would be 21.4%.", "The remaining notes are on the crystal's structure and ground state.", "The crystal's relaxation moved far from the starting structure."]}, "run_times": {"this_property": ["HSE06 single point with band energies (7 atoms, 108 k-points, bands at 4 k-points): 26 s on 16 vCPUs (Intel Xeon).", "r²SCAN single point with independent-particle optics, 2 runs (7 atoms, 120 k-points): 19 s (1 k-point for the optics, 11 empty bands) and 6.4 min (31 empty bands, k·p interpolation between the k-points) on 4 vCPUs (Intel Xeon).", "Together these used 34 vCPU-minutes."]}}